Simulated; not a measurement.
{"material": "amorphous Al₈₄Ta₁₆ oxide", "family": "amorphous high-κ oxides", "design": {"base": "Al", "second": "Ta", "second_percent": 16, "third": null, "third_percent": 0, "fourth": null, "fourth_percent": 0, "nitrogen": 0}, "nominal_atomic_percent": {"Al": 31.58, "O": 62.41, "Ta": 6.02}, "method": "One cell of this glass, which learned potentials quenched from the melt and DFT then relaxed. One cell's values scatter about the glass's. Springs kept the hot anions from pairing. So fast a quench leaves more disorder than a real glass has, and the composition may really crystallise or unmix. VASP then calculated the cells in r²SCAN+rVV10 at one k-point, without spin. A cell counts as relaxed if no force is over 0.15 eV/Å. A learned potential proposes how the ions follow a strain or a field, and directions in which it slides are pinned. That can leave one cell's modulus a fifth too high. The moduli are Voigt's averages, an upper bound. Neighbours are counted within 1.32 times the cation's usual distance to its three nearest anions, and their means are over the cations. The mean bond length averages each kind of bond's median. The formation energy is from the elements' crystals and molecules, whose runs had their own cutoff and k-meshes, with no correction. The electrons' responses are plain r²SCAN's. The spectrum is of independent electrons on a finer mesh, with the empty bands raised by HSE06's shift. Tauc's line is fitted where α is 30,000 to 200,000 per cm, and no gap is given where it ends well below the cells' lowest transitions. The index is at 633 nm, from ε∞ in a finite field, with that spectrum's dispersion.", "check_against_measurements": {"summary": "Against measurements on dense films and bulk glasses of oxides and oxynitrides, this method's mean error, and its root-mean-square error in a change, were: density 1% low and 5% (45 cases); Young's modulus 18% low and 21% (29 cases); index 1% high and 3% (34 cases); dielectric constant κ 3% low and 37% (76 cases); Tauc gap 13% low and 23% (31 cases, and 1 with no value). Over amorphous materials of all sorts, they were 1% high and 2% for 50 bond lengths, and 1% high and 13% for 53 coordination numbers. No formation energy or thermal conductivity was compared.", "properties": {"density": {"bar": "met", "least_change_taken_as_resolved": "12%"}, "Young's modulus": {"bar": "missed, with an error in a change of 21% (23% among films), against a bar of 11% and 64% for predicting no change", "least_change_taken_as_resolved": "26%"}, "refractive index": {"bar": "missed, with an error in a change of 4.1% among films, against a bar of 3.5% and 19% for predicting no change", "least_change_taken_as_resolved": "7%"}, "dielectric constant κ": {"bar": "missed, with an error in a change of 37% (45% among films), against a bar of 15% and 90% for predicting no change", "least_change_taken_as_resolved": "57%"}, "Tauc gap": {"bar": "missed, with an error in a change of 23%, against a bar of 9% and 39% for predicting no change", "least_change_taken_as_resolved": "26%"}, "mean bond length": {"bar": "missed, with an error in a change of 2.7% among films, against a bar of 2% and 22% for predicting no change", "least_change_taken_as_resolved": "4%"}, "mean coordination number": {"bar": "missed, with an error in a change of 13% (15% among films), against a bar of 10% and 69% for predicting no change", "least_change_taken_as_resolved": "17%"}}}, "atoms_in_the_cell": {"Al": 32, "O": 63, "Ta": 6}, "density_g_per_cm3": 4.566, "youngs_modulus_gpa": 173.93, "mean_coordination": 5.105, "mean_bond_length_angstrom": 1.869, "formation_energy_ev_per_atom": -3.18, "bulk_modulus_gpa": 140.156, "shear_modulus_gpa": 67.25, "failures": [], "structure_from_the_learned_potential": {"cubic_cell_side_angstrom": 10.329, "positions_angstrom": {"Al": [[4.27, 6.317, 9.201], [9.923, 0.954, 2.343], [7.063, 0.748, 0.669], [0.891, 7.653, 5.215], [7.838, 0.468, 4.091], [3.092, 9.761, 6.13], [4.053, 7.381, 4.93], [9.862, 8.426, 9.639], [10.049, 10.252, 5.814], [7.123, 6.435, 8.114], [4.835, 4.744, 6.328], [4.095, 1.11, 0.912], [9.945, 4.92, 9.057], [9.0, 4.144, 2.008], [6.285, 3.006, 2.655], [7.857, 3.134, 9.926], [1.543, 3.117, 2.03], [9.276, 2.696, 6.812], [9.879, 1.445, 9.088], [8.611, 6.505, 0.824], [6.928, 3.187, 5.578], [5.266, 8.966, 7.672], [0.933, 5.856, 0.985], [2.794, 8.772, 9.186], [6.918, 5.855, 3.761], [7.964, 8.771, 2.096], [1.477, 0.462, 0.223], [9.15, 5.605, 5.99], [2.048, 5.126, 6.418], [7.959, 0.163, 7.667], [6.157, 7.767, 0.324], [4.705, 0.388, 3.808]], "O": [[5.445, 1.238, 10.157], [8.608, 4.595, 0.24], [3.625, 9.471, 3.162], [7.536, 4.405, 2.922], [10.134, 1.081, 0.461], [8.762, 5.704, 7.741], [3.039, 3.687, 5.985], [1.37, 1.715, 9.033], [8.214, 0.363, 2.169], [3.519, 9.678, 7.84], [7.269, 6.988, 2.029], [3.152, 9.967, 0.386], [6.075, 4.73, 5.035], [3.486, 4.78, 10.144], [7.524, 2.08, 6.961], [6.871, 7.88, 7.1], [4.881, 8.748, 5.919], [7.276, 2.536, 1.22], [0.885, 7.926, 3.482], [6.146, 0.159, 7.836], [8.287, 8.792, 3.816], [8.598, 3.949, 5.734], [6.454, 3.564, 9.053], [0.616, 5.924, 5.709], [6.941, 2.125, 4.136], [1.447, 4.585, 8.024], [9.82, 5.727, 2.024], [7.995, 10.069, 5.894], [2.097, 2.343, 3.51], [10.218, 6.55, 9.852], [0.859, 4.225, 0.09], [1.522, 0.36, 5.907], [10.134, 8.56, 6.114], [2.581, 2.187, 0.84], [7.406, 6.836, 9.796], [8.076, 6.572, 5.002], [3.586, 5.986, 5.98], [5.433, 5.675, 7.889], [3.497, 6.833, 3.247], [10.13, 2.818, 2.326], [3.854, 2.561, 8.536], [9.657, 0.771, 4.211], [8.716, 9.284, 8.707], [2.141, 7.191, 1.101], [5.38, 3.06, 6.614], [9.67, 0.953, 7.343], [4.875, 6.586, 0.67], [5.761, 7.163, 4.276], [2.532, 8.226, 5.444], [6.607, 9.332, 0.975], [0.567, 2.854, 6.023], [9.397, 3.205, 8.608], [5.131, 8.084, 9.187], [3.813, 0.908, 5.265], [7.952, 1.325, 9.449], [4.952, 1.509, 2.437], [4.945, 4.282, 2.469], [1.095, 9.278, 9.555], [2.042, 4.793, 2.149], [2.794, 7.091, 8.741], [6.219, 9.94, 4.099], [9.238, 8.266, 0.979], [1.126, 10.229, 2.039]], "Ta": [[3.794, 5.574, 1.872], [2.134, 2.14, 5.317], [2.147, 8.624, 2.393], [5.727, 2.076, 8.248], [7.008, 8.374, 5.202], [2.348, 3.399, 9.288]]}}, "structure_relaxed_by_dft": {"cubic_cell_side_angstrom": 10.245, "positions_angstrom": {"Al": [[4.233, 6.06, 9.081], [9.842, 0.9, 2.314], [6.952, 0.757, 0.684], [0.866, 7.642, 5.023], [7.764, 0.469, 4.044], [3.094, 9.755, 6.034], [4.053, 7.43, 4.776], [9.812, 8.332, 9.598], [10.122, 0.058, 5.712], [7.076, 6.335, 8.009], [4.726, 4.712, 6.241], [4.029, 1.085, 0.977], [9.85, 4.841, 9.013], [8.917, 4.071, 1.971], [6.243, 2.981, 2.648], [7.818, 3.095, 9.814], [1.529, 3.13, 2.059], [9.212, 2.705, 6.817], [9.684, 1.056, 9.0], [8.514, 6.45, 0.81], [6.842, 3.147, 5.578], [5.176, 8.844, 7.593], [0.937, 5.825, 1.011], [2.843, 8.463, 9.076], [6.863, 5.764, 3.779], [7.834, 8.708, 2.081], [1.48, 0.383, 0.239], [9.168, 5.537, 5.963], [2.159, 5.609, 6.818], [7.819, 0.211, 7.528], [6.061, 7.662, 0.33], [4.745, 0.456, 3.826]], "O": [[5.35, 1.253, 10.124], [8.496, 4.6, 0.222], [3.623, 9.504, 3.162], [7.486, 4.358, 2.918], [10.015, 0.91, 0.471], [8.703, 5.634, 7.692], [2.977, 3.914, 6.339], [1.277, 1.55, 8.953], [8.104, 0.348, 2.158], [3.421, 9.494, 7.748], [7.142, 6.941, 1.955], [3.149, 9.817, 0.481], [6.013, 4.666, 4.995], [3.397, 4.656, 10.024], [7.421, 2.054, 6.956], [6.777, 7.837, 7.103], [4.862, 8.758, 5.811], [7.262, 2.534, 1.222], [0.96, 7.734, 3.265], [6.047, 0.105, 7.849], [8.299, 8.656, 3.772], [8.522, 3.908, 5.708], [6.353, 3.545, 9.028], [0.675, 6.015, 5.801], [6.84, 2.078, 4.138], [1.234, 4.559, 8.069], [9.717, 5.673, 2.017], [7.755, 10.016, 5.807], [2.195, 2.594, 3.614], [10.145, 6.489, 9.789], [0.83, 4.117, 0.204], [1.602, 0.511, 5.869], [10.059, 8.609, 5.929], [2.503, 2.119, 0.866], [7.354, 6.889, 9.643], [8.039, 6.483, 5.005], [3.646, 6.065, 5.801], [5.41, 5.589, 7.788], [3.569, 6.929, 3.043], [10.054, 2.75, 2.316], [3.735, 2.44, 8.49], [9.562, 0.784, 4.164], [8.893, 9.465, 8.656], [2.268, 7.105, 0.877], [5.289, 3.028, 6.574], [9.553, 0.971, 7.166], [4.961, 6.298, 0.529], [5.755, 7.11, 4.213], [2.498, 8.259, 5.276], [6.492, 9.255, 0.91], [0.576, 2.872, 6.011], [9.281, 3.125, 8.6], [4.8, 7.97, 9.154], [3.88, 1.009, 5.276], [7.796, 1.29, 9.365], [4.942, 1.547, 2.433], [4.899, 4.228, 2.499], [1.182, 9.047, 9.511], [2.027, 4.827, 2.175], [2.749, 6.734, 8.263], [6.207, 9.776, 3.893], [9.128, 8.212, 0.972], [1.152, 10.143, 2.088]], "Ta": [[3.79, 5.497, 1.799], [2.24, 2.355, 5.426], [2.275, 8.555, 2.276], [5.633, 2.048, 8.226], [7.008, 8.296, 5.142], [2.179, 3.259, 9.192]]}}, "run_times": ["melt and quench on the learned potential PET-MAD-S 1.6 (with VASP's single points, to correct its pressure), 6 runs (101 atoms): 4,633 to 6,693 s each on 4 vCPUs (AMD EPYC).", "r²SCAN+rVV10 relaxation in VASP, 6 runs (101 atoms): 295 to 551 s each on 16 vCPUs (AMD EPYC).", "r²SCAN response to a field in VASP, 4 runs (101 atoms): 773 to 1,557 s each on 16 vCPUs (AMD EPYC, Intel Xeon).", "r²SCAN+rVV10 force constants in VASP, 4 runs (101 atoms): 485 to 791 s each on 16 vCPUs (AMD EPYC).", "r²SCAN+rVV10 elastic constants in VASP, 6 runs (101 atoms): 489 to 1,296 s each on 16 vCPUs (AMD EPYC, Intel Xeon).", "HSE06 levels in VASP, 4 runs (101 atoms): 134 to 227 s each on 16 vCPUs (AMD EPYC, Intel Xeon).", "r²SCAN optical spectrum in VASP, 4 runs (101 atoms): 430 to 636 s each on 16 vCPUs (AMD EPYC)."]}